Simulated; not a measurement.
{"formula": "Ca3Mg7Zn4", "space_group": "C2/m", "property": "electric field gradients and quadrupole couplings", "method": {"name": "r²SCAN", "program": "dft", "known_error": "In our tests on 74 crystals, 83 quadrupole couplings of various elements lay typically 10% from the measured ones, and within 25% four times in five, though small ones can be far off."}, "notes": ["The gradients are for atoms at rest. Vzz is the tensor's principal value of largest size. A coupling is the size of eQVzz/h, for the isotope's tabulated quadrupole moment Q (Stone, IAEA, INDC(NDS)-0833, 2021). A site's number counts its element's sites in the structure's order."], "caution": "Some of these results are doubtful; see the notes after them.", "values": {"sites": {"Ca1": {"Vzz_1e21_V_per_m2": 0.87, "asymmetry": 0.37, "isotope": "43Ca", "quadrupole_coupling_size_MHz": 0.859, "highest_NQR_line_MHz": 0.181}, "Ca2": {"Vzz_1e21_V_per_m2": 1.64, "asymmetry": 0.04, "isotope": "43Ca", "quadrupole_coupling_size_MHz": 1.61, "highest_NQR_line_MHz": 0.346}, "Mg1": {"Vzz_1e21_V_per_m2": -0.99, "asymmetry": 0.09, "isotope": "25Mg", "quadrupole_coupling_size_MHz": 4.75, "highest_NQR_line_MHz": 1.42}, "Mg2": {"Vzz_1e21_V_per_m2": 0.67, "asymmetry": 0.52, "isotope": "25Mg", "quadrupole_coupling_size_MHz": 3.21, "highest_NQR_line_MHz": 0.918}, "Mg3": {"Vzz_1e21_V_per_m2": -0.69, "asymmetry": 0.03, "isotope": "25Mg", "quadrupole_coupling_size_MHz": 3.32, "highest_NQR_line_MHz": 0.996}, "Mg4": {"Vzz_1e21_V_per_m2": -0.67, "asymmetry": 0.98, "isotope": "25Mg", "quadrupole_coupling_size_MHz": 3.22, "highest_NQR_line_MHz": 0.854}, "Zn1": {"Vzz_1e21_V_per_m2": 2.45, "asymmetry": 0.85, "Vzz_axis": "at 84° to its shortest bond (to Mg)", "isotope": "67Zn", "quadrupole_coupling_size_MHz": 7.22, "highest_NQR_line_MHz": 1.96}, "Zn2": {"Vzz_1e21_V_per_m2": -1.54, "asymmetry": 0.79, "Vzz_axis": "towards a neighbouring Mg", "isotope": "67Zn", "quadrupole_coupling_size_MHz": 4.54, "highest_NQR_line_MHz": 1.24}}}, "structure": {"cell": {"a": 16.77, "b": 4.458, "c": 10.658, "beta": 124.95}, "sites": [["Ca", "2a", 0, 0, 0], ["Ca", "4i", 0.3071, 0, 0.2963], ["Mg", "2c", 0, 0, 0.5], ["Mg", "4i", 0.1647, 0, 0.4261], ["Mg", "4i", 0.3192, 0, 0.9856], ["Mg", "4i", 0.4897, 0, 0.7041], ["Zn", "4i", 0.112, 0, 0.8233], ["Zn", "4i", 0.3374, 0, 0.7395]], "relaxed_in": "r²SCAN", "starting_structure": "a calculated one from the Alexandria database"}, "ground_state": {"method": "r²SCAN", "program": "dft", "energy_above_hull_meV_per_atom": 21, "magnetic_order": "none"}, "notes_on_the_results": {"notes": ["At Zn2, a coarser mesh of k-points changes the gradient by 6%.", "At Ca1, Ca2, Mg1, Mg2, Mg3 and Mg4, a coarser mesh of k-points may change the gradient by up to a quarter, or by 0.04 × 10²¹ V/m² where it is small.", "Where the asymmetry is near 1, Vzz's sign and axis say little."]}, "run_times": {"this_property": ["r²SCAN single point with electric field gradients, 2 runs (14 atoms): 16 s (288 k-points) and 28 s (648 k-points) on 16 vCPUs (AMD EPYC)."]}}